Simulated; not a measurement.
{"formula": "Y2SiO5", "space_group": "C2/c", "property": "pair of antisites", "of": {"defect": "Si and Y on each other's sites", "charge": 0}, "method": {"name": "r²SCAN supercell, relaxed in a fixed cell", "program": "dft", "known_error": "It wasn't checked against measurement; in seven tests a larger cell changed it by up to 0.34 eV, and may change it by more where the two atoms aren't neighbours or leave their sites."}, "notes": ["Two nearby atoms of unlike elements, from among Si and Y, were exchanged in a supercell of 96 atoms that repeats every 10.4 Å, and all atoms were relaxed in the fixed cell.", "Only the neutral defect was calculated, though in a crystal with a gap a charged one may cost less.", "An element's sites are numbered in the order in which the structure lists them.", "The remaining notes are on the crystal's structure and ground state.", "The gap in r²SCAN is typically 20 to 30% too narrow, by our tests."], "values": {"energy_to_exchange_two_nearby_atoms_eV": 4.61}, "structure": {"cell": {"a": 14.431, "b": 6.739, "c": 10.426, "beta": 122.2}, "sites": [["Y", "8f", 0.0367, 0.2446, 0.4653], ["Y", "8f", 0.1416, 0.1234, 0.8352], ["Si", "8f", 0.1814, 0.4094, 0.3075], ["O", "8f", 0.0178, 0.0954, 0.8974], ["O", "8f", 0.0898, 0.4978, 0.1415], ["O", "8f", 0.1191, 0.2133, 0.3206], ["O", "8f", 0.2036, 0.1466, 0.6751], ["O", "8f", 0.2005, 0.4319, 0.9371]], "relaxed_in": "r²SCAN", "starting_structure": "a measured one from the Crystallography Open Database"}, "ground_state": {"method": "r²SCAN", "program": "dft", "energy_above_hull_meV_per_atom": 0, "magnetic_order": "none"}, "notes_on_the_results": {"notes": ["The cheapest pair is Si–Y2 (3.58 Å), whose exchange takes 4.61 eV.", "The mean distance to the atoms that were nearest to each site goes from 1.63 to 2.12 Å with Y on Si's site (4 O, which end at 2.06 to 2.22 Å) and from 2.27 to 2.11 Å with Si on Y2's site (6 O, which end at 1.61 to 3.28 Å). The distances that shorten by 0.4 Å or more, to under 3.6 Å, are 3 O–Si from 2.26 to 1.64 Å, 1 O–Si from 2.28 to 1.71 Å, 1 O–Y from 3.48 to 2.78 Å, 1 O–Si from 3.96 to 3.35 Å, 1 O–O from 3.36 to 2.59 Å, 1 O–O from 3.33 to 2.70 Å and 5 more, which may include new bonds. Besides, 3 O move by 0.6 to 1.2 Å.", "The crystal's gap in r²SCAN is 5.46 eV, and the swap leaves no level deep in it, and no free electrons or holes. Its filled levels lie up to about 0.2 eV above the valence band.", "A learned potential (PET-OMat) gave DFT its first guesses. It also pushed the atoms around this pair to look for other minima, and the lowest that it reached in that way led DFT to the form that counts. Also relaxed: Si–Y2 (3.58 Å) from its first guess, 0.04 eV higher; Si–Y2 (3.51 Å), 0.63 eV higher; Si–Y2 (3.24 Å), 0.64 eV higher; Si–Y1 (3.46 Å), 0.98 eV higher. Further pairs were relaxed only with that potential, which puts Si–Y2 (3.67 Å) and Si–Y1 (3.11 Å) higher, though it can misrank them."]}, "run_times": {"this_property": ["The learned potential PET-OMat, relaxations of a supercell with an antisite pair (96 atoms, 6 defect positions): 2.2 min on 16 vCPUs (AMD EPYC).", "r²SCAN relaxation in a fixed cell, 7 runs (96 atoms, 6 k-points): from 27 s (5 steps) to 66 s (7 steps) on 16 vCPUs, summing to 4.2 min.", "r²SCAN single point, 15 runs: from 13 s (32 atoms, 48 k-points) to 49 s (96 atoms, 6 k-points, spin-polarised) on 16 vCPUs, summing to 8.4 min.", "r²SCAN single point (32 atoms, 18 k-points): 11 s on 4 vCPUs (AMD EPYC).", "Together these used 3.9 vCPU-hours.", "Its runs, timed or not, include those on the perfect crystal."]}}